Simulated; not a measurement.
{"material": "amorphous Si₀.₆Sc₀.₄O₁.₈ on 4H-SiC", "family": "amorphous insulators on GaN and silicon carbide", "design": {"channel": "4H-SiC", "host": "Si", "guest": "Sc", "share": 0.4, "nitrogen": 0}, "what": "one periodic stack of amorphous Si₀.₆Sc₀.₄O₁.₈ and 4H-SiC(0001), with two interfaces", "formula": "Sc14C120H24O75Si141", "method": "Quenched from the melt with the learned potential PET-MAD, and partly relaxed in r²SCAN with the channel's inner planes held. The barriers use this stack's line-up, HSE06 edges for the channel, and dielectric-dependent PBE0 edges for the vibrating glass. The channel is two mirrored halves, whose backs are capped with hydrogen and face each other across a gap.", "check_against_measurements": {"summary": "Barriers for holes were compared with 18 photoemission values from three groups, mostly of simple oxides on GaN. A change of insulator within one group's values was 0.63 eV off, against 1.03 eV for predicting no change, but among the metal oxides alone it was hardly better than predicting no change. Barriers for electrons failed the same check (1.6 eV off, no better than no change), and oxynitrides, the interface's own dipole and the other properties are unchecked.", "properties": {"barrier for holes": {"bar": "missed, with an error in a change of 0.63 eV, where 0.5 was allowed and predicting no change gives 1.03", "least_change_taken_as_resolved": "0.65 eV"}}, "failed": {"barrier for electrons": "an error in a change of 1.63 eV, against a bar of 0.50 and 1.60 for predicting no change"}}, "caveats": ["The hybrid's gaps of these glasses can miss those of real films by about 2 eV either way. Silica's is 9.9 eV against a measured 8.9 (Afanas'ev and Stesmans, 2000), and MgO's barriers on GaN are 2.3 eV for holes and 0.1 for electrons, against a measured 1.2 and 2.8 (Supardan and colleagues, 2019)."], "caution": "Some of these results are doubtful; see the notes after them.", "against_photoemission": "This very pair wasn't compared. In the check's SiO₂ on 4H-SiC, the insulator's conduction edge over the channel's valence edge is 0.13 eV above one group's measured value, and the barrier for holes is 0.88 eV above one group's measured value. This design may miss by another amount.", "quench_ps": 13.8, "barriers_ev": {"electrons": 2.492, "holes": 2.224}, "r2scan_gap_at_one_k_point_ev": 1.526, "largest_force_left_ev_angstrom": 0.04, "structure_from_learned_potential": {"lattice_angstrom": [[9.228, 5.328, 0.0], [-9.228, 5.328, 0.0], [0.0, 0.0, 44.587]], "sites_fractional": [["Si", 0.0022, 0.5034, 0.6119], ["Si", 0.1661, 0.8397, 0.615], ["Si", 0.9988, 0.0028, 0.6138], ["Si", 0.1688, 0.3303, 0.6143], ["Si", 0.3335, 0.6724, 0.6147], ["Si", 0.3279, 0.1682, 0.6146], ["Si", 0.5056, 0.5072, 0.6165], ["Si", 0.6662, 0.8407, 0.6148], ["Si", 0.4988, 0.0072, 0.6158], ["Si", 0.6659, 0.3342, 0.6156], ["Si", 0.8322, 0.667, 0.6155], ["Si", 0.832, 0.1733, 0.6149], ["C", 0.1671, 0.6712, 0.6001], ["C", 0.3335, 0.0047, 0.6001], ["C", 0.1648, 0.167, 0.5986], ["C", 0.3353, 0.5025, 0.6021], ["C", 0.4997, 0.8389, 0.6007], ["C", 0.4996, 0.3372, 0.6018], ["C", 0.6681, 0.6722, 0.601], ["C", 0.8325, 0.0052, 0.6006], ["C", 0.6658, 0.1697, 0.6], ["C", 0.833, 0.5012, 0.6007], ["C", 0.9959, 0.8334, 0.6007], ["C", 0.0035, 0.336, 0.6005], ["Si", 0.1667, 0.6675, 0.558], ["Si", 0.3337, 0.0011, 0.5584], ["Si", 0.1664, 0.1665, 0.5575], ["Si", 0.3341, 0.5002, 0.5589], ["Si", 0.5, 0.8348, 0.5585], ["Si", 0.4998, 0.3339, 0.5589], ["Si", 0.6669, 0.6677, 0.5586], ["Si", 0.8329, 0.0008, 0.5584], ["Si", 0.6659, 0.1668, 0.5583], ["Si", 0.8333, 0.5001, 0.5582], ["Si", 0.999, 0.8332, 0.5585], ["Si", 0.0006, 0.3336, 0.558], ["C", 0.1667, 0.5, 0.5442], ["C", 0.3333, 0.8333, 0.5442], ["C", 0.1667, 1.0, 0.5442], ["C", 0.3333, 0.3333, 0.5442], ["C", 0.5, 0.6667, 0.5442], ["C", 0.5, 0.1667, 0.5442], ["C", 0.6667, 0.5, 0.5442], ["C", 0.8333, 0.8333, 0.5442], ["C", 0.6667, 1.0, 0.5442], ["C", 0.8333, 0.3333, 0.5442], ["C", 0.0, 0.6667, 0.5442], ["C", 0.0, 0.1667, 0.5442], ["Si", 0.1667, 0.5, 0.5017], ["Si", 0.3333, 0.8333, 0.5017], ["Si", 0.1667, 1.0, 0.5017], ["Si", 0.3333, 0.3333, 0.5017], ["Si", 0.5, 0.6667, 0.5017], ["Si", 0.5, 0.1667, 0.5017], ["Si", 0.6667, 0.5, 0.5017], ["Si", 0.8333, 0.8333, 0.5017], ["Si", 0.6667, 1.0, 0.5017], ["Si", 0.8333, 0.3333, 0.5017], ["Si", 0.0, 0.6667, 0.5017], ["Si", 0.0, 0.1667, 0.5017], ["C", 0.1667, 0.6667, 0.4875], ["C", 0.3333, 0.0, 0.4875], ["C", 0.1667, 0.1667, 0.4875], ["C", 0.3333, 0.5, 0.4875], ["C", 0.5, 0.8333, 0.4875], ["C", 0.5, 0.3333, 0.4875], ["C", 0.6667, 0.6667, 0.4875], ["C", 0.8333, 0.0, 0.4875], ["C", 0.6667, 0.1667, 0.4875], ["C", 0.8333, 0.5, 0.4875], ["C", 0.0, 0.8333, 0.4875], ["C", 0.0, 0.3333, 0.4875], ["Si", 0.1667, 0.6667, 0.4452], ["Si", 0.3333, 0.0, 0.4452], ["Si", 0.1667, 0.1667, 0.4452], ["Si", 0.3333, 0.5, 0.4452], ["Si", 0.5, 0.8333, 0.4452], ["Si", 0.5, 0.3333, 0.4452], ["Si", 0.6667, 0.6667, 0.4452], ["Si", 0.8333, 0.0, 0.4452], ["Si", 0.6667, 0.1667, 0.4452], ["Si", 0.8333, 0.5, 0.4452], ["Si", 0.0, 0.8333, 0.4452], ["Si", 0.0, 0.3333, 0.4452], ["C", 1.0, 0.5, 0.4312], ["C", 0.1667, 0.8333, 0.4312], ["C", 0.0, 0.0, 0.4312], ["C", 0.1667, 0.3333, 0.4312], ["C", 0.3333, 0.6667, 0.4312], ["C", 0.3333, 0.1667, 0.4312], ["C", 0.5, 0.5, 0.4312], ["C", 0.6667, 0.8333, 0.4312], ["C", 0.5, 1.0, 0.4312], ["C", 0.6667, 0.3333, 0.4312], ["C", 0.8333, 0.6667, 0.4312], ["C", 0.8333, 0.1667, 0.4312], ["Si", 1.0, 0.5, 0.3887], ["Si", 0.1667, 0.8333, 0.3887], ["Si", 0.0, 0.0, 0.3887], ["Si", 0.1667, 0.3333, 0.3887], ["Si", 0.3333, 0.6667, 0.3887], ["Si", 0.3333, 0.1667, 0.3887], ["Si", 0.5, 0.5, 0.3887], ["Si", 0.6667, 0.8333, 0.3887], ["Si", 0.5, 1.0, 0.3887], ["Si", 0.6667, 0.3333, 0.3887], ["Si", 0.8333, 0.6667, 0.3887], ["Si", 0.8333, 0.1667, 0.3887], ["C", 0.1667, 0.6667, 0.3746], ["C", 0.3333, 0.0, 0.3746], ["C", 0.1667, 0.1667, 0.3746], ["C", 0.3333, 0.5, 0.3746], ["C", 0.5, 0.8333, 0.3746], ["C", 0.5, 0.3333, 0.3746], ["C", 0.6667, 0.6667, 0.3746], ["C", 0.8333, 0.0, 0.3746], ["C", 0.6667, 0.1667, 0.3746], ["C", 0.8333, 0.5, 0.3746], ["C", 0.0, 0.8333, 0.3746], ["C", 0.0, 0.3333, 0.3746], ["H", 0.1667, 0.6667, 0.3506], ["H", 0.3333, 0.0, 0.3506], ["H", 0.1667, 0.1667, 0.3506], ["H", 0.3333, 0.5, 0.3506], ["H", 0.5, 0.8333, 0.3506], ["H", 0.5, 0.3333, 0.3506], ["H", 0.6667, 0.6667, 0.3506], ["H", 0.8333, 0.0, 0.3506], ["H", 0.6667, 0.1667, 0.3506], ["H", 0.8333, 0.5, 0.3506], ["H", 0.0, 0.8333, 0.3506], ["H", 0.0, 0.3333, 0.3506], ["Si", 0.0009, 0.4995, 0.9984], ["Si", 0.1688, 0.8393, 0.9999], ["Si", 0.9994, 0.9993, 0.0], ["Si", 0.1703, 0.3327, 0.9988], ["Si", 0.331, 0.6691, 0.9986], ["Si", 0.3383, 0.1717, 0.0015], ["Si", 0.5018, 0.5001, 0.0016], ["Si", 0.6656, 0.8275, 0.001], ["Si", 0.5043, 0.0011, 0.9989], ["Si", 0.6689, 0.3334, 0.9998], ["Si", 0.8348, 0.6665, 0.002], ["Si", 0.8309, 0.1629, 0.9988], ["C", 0.1661, 0.6687, 0.0131], ["C", 0.338, 0.0023, 0.0138], ["C", 0.1671, 0.1663, 0.0139], ["C", 0.3336, 0.502, 0.0129], ["C", 0.5001, 0.8325, 0.0131], ["C", 0.5039, 0.3364, 0.0153], ["C", 0.6675, 0.6656, 0.0159], ["C", 0.8313, 0.9974, 0.0135], ["C", 0.6681, 0.1658, 0.014], ["C", 0.836, 0.5, 0.0138], ["C", 0.0012, 0.8346, 0.0144], ["C", 0.0008, 0.3309, 0.0126], ["Si", 0.1664, 0.6669, 0.0559], ["Si", 0.3345, 0.0004, 0.0563], ["Si", 0.1664, 0.1667, 0.0564], ["Si", 0.3329, 0.5004, 0.0561], ["Si", 0.4998, 0.8332, 0.0562], ["Si", 0.501, 0.334, 0.057], ["Si", 0.6667, 0.6664, 0.0574], ["Si", 0.8329, 0.9998, 0.0563], ["Si", 0.6669, 0.1664, 0.0562], ["Si", 0.8339, 0.4997, 0.0563], ["Si", 0.0005, 0.8337, 0.0567], ["Si", 0.9999, 0.3327, 0.0557], ["C", 0.1667, 0.5, 0.0705], ["C", 0.3333, 0.8333, 0.0705], ["C", 0.1667, 1.0, 0.0705], ["C", 0.3333, 0.3333, 0.0705], ["C", 0.5, 0.6667, 0.0705], ["C", 0.5, 0.1667, 0.0705], ["C", 0.6667, 0.5, 0.0705], ["C", 0.8333, 0.8333, 0.0705], ["C", 0.6667, 1.0, 0.0705], ["C", 0.8333, 0.3333, 0.0705], ["C", 0.0, 0.6667, 0.0705], ["C", 0.0, 0.1667, 0.0705], ["Si", 0.1667, 0.5, 0.1129], ["Si", 0.3333, 0.8333, 0.1129], ["Si", 0.1667, 1.0, 0.1129], ["Si", 0.3333, 0.3333, 0.1129], ["Si", 0.5, 0.6667, 0.1129], ["Si", 0.5, 0.1667, 0.1129], ["Si", 0.6667, 0.5, 0.1129], ["Si", 0.8333, 0.8333, 0.1129], ["Si", 0.6667, 1.0, 0.1129], ["Si", 0.8333, 0.3333, 0.1129], ["Si", 0.0, 0.6667, 0.1129], ["Si", 0.0, 0.1667, 0.1129], ["C", 0.1667, 0.6667, 0.1271], ["C", 0.3333, 0.0, 0.1271], ["C", 0.1667, 0.1667, 0.1271], ["C", 0.3333, 0.5, 0.1271], ["C", 0.5, 0.8333, 0.1271], ["C", 0.5, 0.3333, 0.1271], ["C", 0.6667, 0.6667, 0.1271], ["C", 0.8333, 0.0, 0.1271], ["C", 0.6667, 0.1667, 0.1271], ["C", 0.8333, 0.5, 0.1271], ["C", 0.0, 0.8333, 0.1271], ["C", 0.0, 0.3333, 0.1271], ["Si", 0.1667, 0.6667, 0.1694], ["Si", 0.3333, 0.0, 0.1694], ["Si", 0.1667, 0.1667, 0.1694], ["Si", 0.3333, 0.5, 0.1694], ["Si", 0.5, 0.8333, 0.1694], ["Si", 0.5, 0.3333, 0.1694], ["Si", 0.6667, 0.6667, 0.1694], ["Si", 0.8333, 0.0, 0.1694], ["Si", 0.6667, 0.1667, 0.1694], ["Si", 0.8333, 0.5, 0.1694], ["Si", 0.0, 0.8333, 0.1694], ["Si", 0.0, 0.3333, 0.1694], ["C", 1.0, 0.5, 0.1834], ["C", 0.1667, 0.8333, 0.1834], ["C", 0.0, 0.0, 0.1834], ["C", 0.1667, 0.3333, 0.1834], ["C", 0.3333, 0.6667, 0.1834], ["C", 0.3333, 0.1667, 0.1834], ["C", 0.5, 0.5, 0.1834], ["C", 0.6667, 0.8333, 0.1834], ["C", 0.5, 1.0, 0.1834], ["C", 0.6667, 0.3333, 0.1834], ["C", 0.8333, 0.6667, 0.1834], ["C", 0.8333, 0.1667, 0.1834], ["Si", 1.0, 0.5, 0.2259], ["Si", 0.1667, 0.8333, 0.2259], ["Si", 0.0, 0.0, 0.2259], ["Si", 0.1667, 0.3333, 0.2259], ["Si", 0.3333, 0.6667, 0.2259], ["Si", 0.3333, 0.1667, 0.2259], ["Si", 0.5, 0.5, 0.2259], ["Si", 0.6667, 0.8333, 0.2259], ["Si", 0.5, 1.0, 0.2259], ["Si", 0.6667, 0.3333, 0.2259], ["Si", 0.8333, 0.6667, 0.2259], ["Si", 0.8333, 0.1667, 0.2259], ["C", 0.1667, 0.6667, 0.24], ["C", 0.3333, 0.0, 0.24], ["C", 0.1667, 0.1667, 0.24], ["C", 0.3333, 0.5, 0.24], ["C", 0.5, 0.8333, 0.24], ["C", 0.5, 0.3333, 0.24], ["C", 0.6667, 0.6667, 0.24], ["C", 0.8333, 0.0, 0.24], ["C", 0.6667, 0.1667, 0.24], ["C", 0.8333, 0.5, 0.24], ["C", 0.0, 0.8333, 0.24], ["C", 0.0, 0.3333, 0.24], ["H", 0.1667, 0.6667, 0.264], ["H", 0.3333, 0.0, 0.264], ["H", 0.1667, 0.1667, 0.264], ["H", 0.3333, 0.5, 0.264], ["H", 0.5, 0.8333, 0.264], ["H", 0.5, 0.3333, 0.264], ["H", 0.6667, 0.6667, 0.264], ["H", 0.8333, 0.0, 0.264], ["H", 0.6667, 0.1667, 0.264], ["H", 0.8333, 0.5, 0.264], ["H", 0.0, 0.8333, 0.264], ["H", 0.0, 0.3333, 0.264], ["O", 0.3248, 0.6815, 0.9618], ["O", 0.2372, 0.5643, 0.9067], ["Si", 0.1736, 0.7932, 0.7565], ["O", 0.2986, 0.0621, 0.9184], ["Si", 0.65, 0.8353, 0.6872], ["O", 0.8741, 0.0812, 0.8599], ["O", 0.6635, 0.3231, 0.964], ["O", 0.423, 0.2507, 0.7508], ["O", 0.1807, 0.0701, 0.6979], ["O", 0.3238, 0.1285, 0.814], ["Si", 0.4429, 0.111, 0.7458], ["Si", 0.6908, 0.575, 0.8018], ["O", 0.2981, 0.369, 0.8893], ["O", 0.4823, 0.7824, 0.9125], ["Si", 0.1526, 0.0664, 0.8201], ["O", 0.4855, 0.7399, 0.6978], ["O", 0.0693, 0.1484, 0.9158], ["Si", 0.8828, 0.1396, 0.7152], ["O", 0.5322, 0.5288, 0.6532], ["Si", 0.9173, 0.0494, 0.7776], ["O", 0.9944, 0.997, 0.9637], ["O", 0.7381, 0.4106, 0.8848], ["Sc", 0.8392, 0.7365, 0.7393], ["O", 0.8488, 0.8882, 0.7643], ["O", 0.2498, 0.6969, 0.749], ["O", 0.2975, 0.1632, 0.6505], ["Sc", 0.6595, 0.1896, 0.6798], ["O", 0.6376, 0.6827, 0.8162], ["O", 0.8194, 0.0798, 0.8016], ["Sc", 0.5118, 0.1749, 0.9383], ["O", 0.0506, 0.659, 0.8484], ["Sc", 0.0625, 0.5369, 0.8789], ["Si", 0.5349, 0.7529, 0.8184], ["O", 0.677, 0.5775, 0.7649], ["Sc", 0.0597, 0.2366, 0.8746], ["O", 0.224, 0.7851, 0.9144], ["O", 0.171, 0.8603, 0.9638], ["O", 0.1391, 0.7676, 0.7926], ["Si", 0.9657, 0.9816, 0.9275], ["O", 0.4979, 0.1171, 0.7107], ["Si", 0.3181, 0.7116, 0.9265], ["O", 0.1677, 0.8509, 0.65], ["Si", 0.6524, 0.2325, 0.8742], ["O", 0.5151, 0.0019, 0.9616], ["O", 0.5029, 0.2045, 0.8596], ["Si", 0.6755, 0.5827, 0.6752], ["O", 0.4655, 0.7525, 0.7866], ["O", 0.7285, 0.7398, 0.6955], ["O", 0.1899, 0.5288, 0.694], ["Sc", 0.6579, 0.9749, 0.9298], ["O", 0.3543, 0.193, 0.9657], ["O", 0.6097, 0.9066, 0.8358], ["O", 0.3783, 0.532, 0.7486], ["Si", 0.2534, 0.4924, 0.8245], ["Sc", 0.4244, 0.5857, 0.8848], ["Sc", 0.5347, 0.199, 0.8098], ["O", 0.0739, 0.1014, 0.7928], ["O", 0.5048, 0.3377, 0.9156], ["Sc", 0.2857, 0.2596, 0.9289], ["O", 0.6591, 0.7994, 0.9633], ["O", 0.8351, 0.1997, 0.6506], ["O", 0.6672, 0.3369, 0.6517], ["Si", 0.3181, 0.6909, 0.6868], ["O", 0.2068, 0.531, 0.7936], ["O", 0.0034, 0.4903, 0.9621], ["Si", 0.6272, 0.4697, 0.896], ["O", 0.0245, 0.8738, 0.9165], ["Si", 0.7608, 0.0635, 0.8354], ["O", 0.5523, 0.1191, 0.772], ["Si", 0.1354, 0.1396, 0.6712], ["O", 0.8173, 0.67, 0.9653], ["O", 0.0052, 0.016, 0.6499], ["O", 0.9287, 0.15, 0.7493], ["O", 0.8059, 0.9333, 0.9168], ["Sc", 0.9992, 0.3266, 0.941], ["O", 0.5553, 0.5086, 0.8683], ["O", 0.6672, 0.8539, 0.6511], ["O", 0.6403, 0.4807, 0.7037], ["Sc", 0.3837, 0.3041, 0.8502], ["O", 0.7382, 0.9905, 0.7041], ["Sc", 0.0279, 0.3647, 0.6767], ["O", 0.8266, 0.1515, 0.9614], ["O", 0.9639, 0.3416, 0.8984], ["O", 0.5198, 0.519, 0.9645], ["O", 0.8617, 0.6445, 0.8084], ["O", 0.6007, 0.4083, 0.8126], ["Si", 0.3264, 0.6245, 0.7673], ["O", 0.6325, 0.1327, 0.9039], ["O", 0.336, 0.6829, 0.6501], ["O", 0.3919, 0.6484, 0.8414], ["Si", 0.0283, 0.7388, 0.82], ["O", 0.7141, 0.1904, 0.843], ["O", 0.5017, 0.0274, 0.6521], ["Si", 0.6705, 0.6543, 0.9512], ["O", 0.8138, 0.6436, 0.652], ["O", 0.6751, 0.6199, 0.9159], ["Sc", 0.301, 0.9878, 0.6821], ["O", 0.3341, 0.4044, 0.8198], ["O", 0.1792, 0.3335, 0.9617], ["Sc", 0.4988, 0.4454, 0.739], ["O", 0.1626, 0.1559, 0.8504], ["O", 0.8507, 0.2695, 0.7061], ["O", 0.2868, 0.9621, 0.7495], ["O", 0.0573, 0.898, 0.8292], ["O", 0.125, 0.4315, 0.8492], ["O", 0.0212, 0.743, 0.7397], ["Si", 0.1805, 0.9006, 0.9284], ["O", 0.1611, 0.3034, 0.6511], ["O", 0.2863, 0.813, 0.6971], ["O", 0.0252, 0.1829, 0.6941]]}, "structure_after_r2scan": {"lattice_angstrom": [[9.228, 5.328, 0.0], [-9.228, 5.328, 0.0], [0.0, 0.0, 44.587]], "sites_fractional": [["Si", 0.001, 0.5036, 0.6063], ["Si", 0.1654, 0.8391, 0.6151], ["Si", 0.9982, 0.0008, 0.6139], ["Si", 0.1702, 0.3285, 0.6148], ["Si", 0.3338, 0.6692, 0.6149], ["Si", 0.3276, 0.1664, 0.6146], ["Si", 0.5057, 0.5051, 0.6165], ["Si", 0.6656, 0.8384, 0.6149], ["Si", 0.4979, 0.0045, 0.6158], ["Si", 0.6639, 0.3308, 0.616], ["Si", 0.832, 0.667, 0.6154], ["Si", 0.8311, 0.1715, 0.6152], ["C", 0.1677, 0.6706, 0.6002], ["C", 0.3331, 0.003, 0.6003], ["C", 0.1642, 0.1656, 0.5988], ["C", 0.3352, 0.5005, 0.6024], ["C", 0.4986, 0.8363, 0.601], ["C", 0.4993, 0.3354, 0.6019], ["C", 0.6679, 0.6709, 0.6011], ["C", 0.8322, 0.0041, 0.601], ["C", 0.6655, 0.1679, 0.6003], ["C", 0.8314, 0.4998, 0.6007], ["C", 0.9959, 0.8323, 0.6007], ["C", 0.004, 0.3359, 0.6012], ["Si", 0.1675, 0.6681, 0.5574], ["Si", 0.3336, 0.001, 0.5585], ["Si", 0.1667, 0.1664, 0.5576], ["Si", 0.3345, 0.4996, 0.559], ["Si", 0.5001, 0.8342, 0.5587], ["Si", 0.4995, 0.3331, 0.559], ["Si", 0.667, 0.6679, 0.5587], ["Si", 0.8324, 0.0004, 0.5586], ["Si", 0.6654, 0.166, 0.5585], ["Si", 0.8322, 0.4998, 0.5575], ["Si", 0.9989, 0.8333, 0.5585], ["Si", 0.0009, 0.3331, 0.5575], ["C", 0.1667, 0.5, 0.5442], ["C", 0.3333, 0.8333, 0.5442], ["C", 0.1667, 1.0, 0.5442], ["C", 0.3333, 0.3333, 0.5442], ["C", 0.5, 0.6667, 0.5442], ["C", 0.5, 0.1667, 0.5442], ["C", 0.6667, 0.5, 0.5442], ["C", 0.8333, 0.8333, 0.5442], ["C", 0.6667, 1.0, 0.5442], ["C", 0.8333, 0.3333, 0.5442], ["C", 0.0, 0.6667, 0.5442], ["C", 0.0, 0.1667, 0.5442], ["Si", 0.1667, 0.5, 0.5017], ["Si", 0.3333, 0.8333, 0.5017], ["Si", 0.1667, 1.0, 0.5017], ["Si", 0.3333, 0.3333, 0.5017], ["Si", 0.5, 0.6667, 0.5017], ["Si", 0.5, 0.1667, 0.5017], ["Si", 0.6667, 0.5, 0.5017], ["Si", 0.8333, 0.8333, 0.5017], ["Si", 0.6667, 1.0, 0.5017], ["Si", 0.8333, 0.3333, 0.5017], ["Si", 0.0, 0.6667, 0.5017], ["Si", 0.0, 0.1667, 0.5017], ["C", 0.1667, 0.6667, 0.4875], ["C", 0.3333, 0.0, 0.4875], ["C", 0.1667, 0.1667, 0.4875], ["C", 0.3333, 0.5, 0.4875], ["C", 0.5, 0.8333, 0.4875], ["C", 0.5, 0.3333, 0.4875], ["C", 0.6667, 0.6667, 0.4875], ["C", 0.8333, 0.0, 0.4875], ["C", 0.6667, 0.1667, 0.4875], ["C", 0.8333, 0.5, 0.4875], ["C", 0.0, 0.8333, 0.4875], ["C", 0.0, 0.3333, 0.4875], ["Si", 0.1667, 0.6667, 0.4452], ["Si", 0.3333, 0.0, 0.4452], ["Si", 0.1667, 0.1667, 0.4452], ["Si", 0.3333, 0.5, 0.4452], ["Si", 0.5, 0.8333, 0.4452], ["Si", 0.5, 0.3333, 0.4452], ["Si", 0.6667, 0.6667, 0.4452], ["Si", 0.8333, 0.0, 0.4452], ["Si", 0.6667, 0.1667, 0.4452], ["Si", 0.8333, 0.5, 0.4452], ["Si", 0.0, 0.8333, 0.4452], ["Si", 0.0, 0.3333, 0.4452], ["C", 1.0, 0.5, 0.4312], ["C", 0.1667, 0.8333, 0.4312], ["C", 0.0, 0.0, 0.4312], ["C", 0.1667, 0.3333, 0.4312], ["C", 0.3333, 0.6667, 0.4312], ["C", 0.3333, 0.1667, 0.4312], ["C", 0.5, 0.5, 0.4312], ["C", 0.6667, 0.8333, 0.4312], ["C", 0.5, 1.0, 0.4312], ["C", 0.6667, 0.3333, 0.4312], ["C", 0.8333, 0.6667, 0.4312], ["C", 0.8333, 0.1667, 0.4312], ["Si", 1.0, 0.5, 0.3887], ["Si", 0.1667, 0.8333, 0.3887], ["Si", 0.0, 0.0, 0.3887], ["Si", 0.1667, 0.3333, 0.3887], ["Si", 0.3333, 0.6667, 0.3887], ["Si", 0.3333, 0.1667, 0.3887], ["Si", 0.5, 0.5, 0.3887], ["Si", 0.6667, 0.8333, 0.3887], ["Si", 0.5, 1.0, 0.3887], ["Si", 0.6667, 0.3333, 0.3887], ["Si", 0.8333, 0.6667, 0.3887], ["Si", 0.8333, 0.1667, 0.3887], ["C", 0.1667, 0.6667, 0.3746], ["C", 0.3333, 0.0, 0.3746], ["C", 0.1667, 0.1667, 0.3746], ["C", 0.3333, 0.5, 0.3746], ["C", 0.5, 0.8333, 0.3746], ["C", 0.5, 0.3333, 0.3746], ["C", 0.6667, 0.6667, 0.3746], ["C", 0.8333, 0.0, 0.3746], ["C", 0.6667, 0.1667, 0.3746], ["C", 0.8333, 0.5, 0.3746], ["C", 0.0, 0.8333, 0.3746], ["C", 0.0, 0.3333, 0.3746], ["H", 0.1667, 0.6667, 0.3506], ["H", 0.3333, 0.0, 0.3506], ["H", 0.1667, 0.1667, 0.3506], ["H", 0.3333, 0.5, 0.3506], ["H", 0.5, 0.8333, 0.3506], ["H", 0.5, 0.3333, 0.3506], ["H", 0.6667, 0.6667, 0.3506], ["H", 0.8333, 0.0, 0.3506], ["H", 0.6667, 0.1667, 0.3506], ["H", 0.8333, 0.5, 0.3506], ["H", 0.0, 0.8333, 0.3506], ["H", 0.0, 0.3333, 0.3506], ["Si", 0.9998, 0.4968, 0.9983], ["Si", 0.1674, 0.8362, 0.0], ["Si", 0.9985, 0.9966, 0.0002], ["Si", 0.1692, 0.3302, 0.9989], ["Si", 0.3299, 0.6664, 0.9988], ["Si", 0.337, 0.1689, 0.0016], ["Si", 0.5003, 0.4977, 0.0017], ["Si", 0.6642, 0.8248, 0.0013], ["Si", 0.5028, 0.9981, 0.9994], ["Si", 0.6672, 0.3308, 0.9998], ["Si", 0.8332, 0.6641, 0.0017], ["Si", 0.8298, 0.1605, 0.9989], ["C", 0.1652, 0.6664, 0.0131], ["C", 0.3364, 0.9997, 0.0139], ["C", 0.166, 0.1638, 0.014], ["C", 0.3325, 0.4999, 0.013], ["C", 0.4991, 0.8298, 0.0133], ["C", 0.5025, 0.3342, 0.0153], ["C", 0.6665, 0.6633, 0.0159], ["C", 0.8306, 0.9951, 0.0136], ["C", 0.6672, 0.1638, 0.0141], ["C", 0.8349, 0.4981, 0.0136], ["C", 0.9999, 0.8319, 0.0143], ["C", 1.0, 0.3289, 0.0127], ["Si", 0.1661, 0.6664, 0.0558], ["Si", 0.3343, 1.0, 0.0563], ["Si", 0.1662, 0.1662, 0.0563], ["Si", 0.3327, 0.5, 0.056], ["Si", 0.4996, 0.8328, 0.0562], ["Si", 0.5008, 0.3337, 0.0569], ["Si", 0.6665, 0.666, 0.0574], ["Si", 0.8326, 0.9993, 0.0562], ["Si", 0.6668, 0.1661, 0.0562], ["Si", 0.8337, 0.4994, 0.0561], ["Si", 0.0001, 0.8331, 0.0565], ["Si", 0.9997, 0.3322, 0.0556], ["C", 0.1667, 0.5, 0.0705], ["C", 0.3333, 0.8333, 0.0705], ["C", 0.1667, 1.0, 0.0705], ["C", 0.3333, 0.3333, 0.0705], ["C", 0.5, 0.6667, 0.0705], ["C", 0.5, 0.1667, 0.0705], ["C", 0.6667, 0.5, 0.0705], ["C", 0.8333, 0.8333, 0.0705], ["C", 0.6667, 1.0, 0.0705], ["C", 0.8333, 0.3333, 0.0705], ["C", 0.0, 0.6667, 0.0705], ["C", 0.0, 0.1667, 0.0705], ["Si", 0.1667, 0.5, 0.1129], ["Si", 0.3333, 0.8333, 0.1129], ["Si", 0.1667, 1.0, 0.1129], ["Si", 0.3333, 0.3333, 0.1129], ["Si", 0.5, 0.6667, 0.1129], ["Si", 0.5, 0.1667, 0.1129], ["Si", 0.6667, 0.5, 0.1129], ["Si", 0.8333, 0.8333, 0.1129], ["Si", 0.6667, 1.0, 0.1129], ["Si", 0.8333, 0.3333, 0.1129], ["Si", 0.0, 0.6667, 0.1129], ["Si", 0.0, 0.1667, 0.1129], ["C", 0.1667, 0.6667, 0.1271], ["C", 0.3333, 0.0, 0.1271], ["C", 0.1667, 0.1667, 0.1271], ["C", 0.3333, 0.5, 0.1271], ["C", 0.5, 0.8333, 0.1271], ["C", 0.5, 0.3333, 0.1271], ["C", 0.6667, 0.6667, 0.1271], ["C", 0.8333, 0.0, 0.1271], ["C", 0.6667, 0.1667, 0.1271], ["C", 0.8333, 0.5, 0.1271], ["C", 0.0, 0.8333, 0.1271], ["C", 0.0, 0.3333, 0.1271], ["Si", 0.1667, 0.6667, 0.1694], ["Si", 0.3333, 0.0, 0.1694], ["Si", 0.1667, 0.1667, 0.1694], ["Si", 0.3333, 0.5, 0.1694], ["Si", 0.5, 0.8333, 0.1694], ["Si", 0.5, 0.3333, 0.1694], ["Si", 0.6667, 0.6667, 0.1694], ["Si", 0.8333, 0.0, 0.1694], ["Si", 0.6667, 0.1667, 0.1694], ["Si", 0.8333, 0.5, 0.1694], ["Si", 0.0, 0.8333, 0.1694], ["Si", 0.0, 0.3333, 0.1694], ["C", 1.0, 0.5, 0.1834], ["C", 0.1667, 0.8333, 0.1834], ["C", 0.0, 0.0, 0.1834], ["C", 0.1667, 0.3333, 0.1834], ["C", 0.3333, 0.6667, 0.1834], ["C", 0.3333, 0.1667, 0.1834], ["C", 0.5, 0.5, 0.1834], ["C", 0.6667, 0.8333, 0.1834], ["C", 0.5, 1.0, 0.1834], ["C", 0.6667, 0.3333, 0.1834], ["C", 0.8333, 0.6667, 0.1834], ["C", 0.8333, 0.1667, 0.1834], ["Si", 1.0, 0.5, 0.2259], ["Si", 0.1667, 0.8333, 0.2259], ["Si", 0.0, 0.0, 0.2259], ["Si", 0.1667, 0.3333, 0.2259], ["Si", 0.3333, 0.6667, 0.2259], ["Si", 0.3333, 0.1667, 0.2259], ["Si", 0.5, 0.5, 0.2259], ["Si", 0.6667, 0.8333, 0.2259], ["Si", 0.5, 1.0, 0.2259], ["Si", 0.6667, 0.3333, 0.2259], ["Si", 0.8333, 0.6667, 0.2259], ["Si", 0.8333, 0.1667, 0.2259], ["C", 0.1667, 0.6667, 0.24], ["C", 0.3333, 0.0, 0.24], ["C", 0.1667, 0.1667, 0.24], ["C", 0.3333, 0.5, 0.24], ["C", 0.5, 0.8333, 0.24], ["C", 0.5, 0.3333, 0.24], ["C", 0.6667, 0.6667, 0.24], ["C", 0.8333, 0.0, 0.24], ["C", 0.6667, 0.1667, 0.24], ["C", 0.8333, 0.5, 0.24], ["C", 0.0, 0.8333, 0.24], ["C", 0.0, 0.3333, 0.24], ["H", 0.1667, 0.6667, 0.264], ["H", 0.3333, 0.0, 0.264], ["H", 0.1667, 0.1667, 0.264], ["H", 0.3333, 0.5, 0.264], ["H", 0.5, 0.8333, 0.264], ["H", 0.5, 0.3333, 0.264], ["H", 0.6667, 0.6667, 0.264], ["H", 0.8333, 0.0, 0.264], ["H", 0.6667, 0.1667, 0.264], ["H", 0.8333, 0.5, 0.264], ["H", 0.0, 0.8333, 0.264], ["H", 0.0, 0.3333, 0.264], ["O", 0.3229, 0.6753, 0.962], ["O", 0.2372, 0.555, 0.9069], ["Si", 0.1716, 0.781, 0.7559], ["O", 0.2958, 0.0543, 0.9188], ["Si", 0.6466, 0.8256, 0.6872], ["O", 0.8746, 0.0656, 0.8598], ["O", 0.6608, 0.3187, 0.964], ["O", 0.4195, 0.2385, 0.7509], ["O", 0.1829, 0.0661, 0.6981], ["O", 0.3177, 0.1086, 0.814], ["Si", 0.4371, 0.0978, 0.7456], ["Si", 0.6882, 0.5543, 0.8021], ["O", 0.2955, 0.3594, 0.8891], ["O", 0.4816, 0.7742, 0.9131], ["Si", 0.1472, 0.0479, 0.821], ["O", 0.4818, 0.7276, 0.6974], ["O", 0.0674, 0.1392, 0.9158], ["Si", 0.8778, 0.1254, 0.7164], ["O", 0.5321, 0.5236, 0.6535], ["Si", 0.9103, 0.0258, 0.7781], ["O", 0.9928, 0.9923, 0.9638], ["O", 0.7334, 0.3962, 0.8846], ["Sc", 0.8344, 0.7126, 0.7389], ["O", 0.8486, 0.8675, 0.7636], ["O", 0.2567, 0.6922, 0.7494], ["O", 0.297, 0.1595, 0.6506], ["Sc", 0.658, 0.1834, 0.6801], ["O", 0.637, 0.6636, 0.8164], ["O", 0.8049, 0.0472, 0.8017], ["Sc", 0.5101, 0.1679, 0.9388], ["O", 0.054, 0.6454, 0.8476], ["Sc", 0.0656, 0.5234, 0.878], ["Si", 0.5345, 0.7334, 0.8194], ["O", 0.6735, 0.5567, 0.7652], ["Sc", 0.0583, 0.2233, 0.8743], ["O", 0.2233, 0.7771, 0.9147], ["O", 0.1695, 0.8545, 0.9639], ["O", 0.1367, 0.7593, 0.7919], ["Si", 0.9637, 0.9731, 0.9278], ["O", 0.4963, 0.1092, 0.7106], ["Si", 0.3169, 0.7032, 0.9266], ["O", 0.1652, 0.8446, 0.6502], ["Si", 0.6489, 0.2171, 0.8743], ["O", 0.5136, 0.9971, 0.9621], ["O", 0.4988, 0.1872, 0.8597], ["Si", 0.676, 0.576, 0.675], ["O", 0.4678, 0.7407, 0.7877], ["O", 0.7267, 0.7321, 0.6953], ["O", 0.1857, 0.5199, 0.6948], ["Sc", 0.6567, 0.9676, 0.9309], ["O", 0.3536, 0.1882, 0.9658], ["O", 0.6074, 0.8825, 0.8385], ["O", 0.3807, 0.5244, 0.7485], ["Si", 0.252, 0.4749, 0.8242], ["Sc", 0.4279, 0.575, 0.8858], ["Sc", 0.5275, 0.1774, 0.81], ["O", 0.0656, 0.0829, 0.7942], ["O", 0.5016, 0.3286, 0.9155], ["Sc", 0.2825, 0.2507, 0.929], ["O", 0.6553, 0.7945, 0.9635], ["O", 0.8394, 0.2037, 0.651], ["O", 0.6687, 0.3343, 0.6522], ["Si", 0.3146, 0.6812, 0.687], ["O", 0.2084, 0.521, 0.7937], ["O", 0.0022, 0.4847, 0.9621], ["Si", 0.6251, 0.4582, 0.8958], ["O", 0.0217, 0.8644, 0.9169], ["Si", 0.7558, 0.0413, 0.8362], ["O", 0.5434, 0.0996, 0.7717], ["Si", 0.1359, 0.1329, 0.6712], ["O", 0.813, 0.6656, 0.965], ["O", 0.0046, 0.0111, 0.6501], ["O", 0.9223, 0.1308, 0.7504], ["O", 0.8033, 0.9239, 0.9174], ["Sc", 0.9979, 0.3215, 0.9408], ["O", 0.5524, 0.494, 0.8679], ["O", 0.665, 0.8501, 0.6513], ["O", 0.6469, 0.4776, 0.7042], ["Sc", 0.3822, 0.2899, 0.8499], ["O", 0.7324, 0.9795, 0.7046], ["Sc", 0.0247, 0.3501, 0.6788], ["O", 0.8259, 0.1479, 0.9616], ["O", 0.9626, 0.3307, 0.8979], ["O", 0.5175, 0.5148, 0.9645], ["O", 0.859, 0.6227, 0.8085], ["O", 0.596, 0.3882, 0.8132], ["Si", 0.3293, 0.6162, 0.7679], ["O", 0.6303, 0.1223, 0.9046], ["O", 0.3259, 0.6706, 0.6503], ["O", 0.3906, 0.6269, 0.8419], ["Si", 0.0257, 0.7233, 0.8196], ["O", 0.7086, 0.1683, 0.8436], ["O", 0.5008, 0.0237, 0.6523], ["Si", 0.6664, 0.6497, 0.9508], ["O", 0.8143, 0.6392, 0.6519], ["O", 0.6659, 0.6098, 0.9155], ["Sc", 0.3011, 0.9809, 0.682], ["O", 0.3281, 0.3832, 0.8187], ["O", 0.1762, 0.3275, 0.9618], ["Sc", 0.4956, 0.4326, 0.739], ["O", 0.1628, 0.1393, 0.8514], ["O", 0.8475, 0.257, 0.7077], ["O", 0.2789, 0.9507, 0.7479], ["O", 0.0494, 0.8794, 0.8299], ["O", 0.1224, 0.4141, 0.8486], ["O", 0.0178, 0.7213, 0.7388], ["Si", 0.1786, 0.892, 0.9284], ["O", 0.1585, 0.2979, 0.6518], ["O", 0.2861, 0.8056, 0.6972], ["O", 0.0212, 0.1706, 0.6952]]}, "definitions": "The barrier for holes is the channel's valence edge less the insulator's, and that for electrons is the insulator's conduction edge less the channel's. By our own rule, the glass's valence edge passes over one filled level for every 20 anions, which in oxides usually puts it 0.2 to 0.7 eV under the highest, and with nitrogen can put it further. Its conduction edge passes over up to as many empty levels that are spread over fewer than ten atoms.", "notes_on_the_results": {"known_limit": "Against 12 measured cases on GaN and SiC, ten of this method's conduction edges were within about 0.8 eV, as often high as low. MgO's was about 3 eV too low, and that of an oxide of Al and Ti 1.5 eV too high. So a change in the barrier for electrons between insulators was no better than predicting none. "}, "run_times": ["r²SCAN and HSE06 on the channel's crystal (8 atoms): 8 s on 16 vCPUs (Intel Xeon).", "melt, quench and vibrations of the glass with PET-MAD, 6 runs (112 atoms): 978 to 3,005 s each on 4 vCPUs (AMD EPYC, Intel Xeon).", "r²SCAN relaxation of the glass in the DFT code, 6 runs (112 atoms): 117 to 459 s each on 16 vCPUs (AMD EPYC).", "levels of the glass in the DFT code, once with HSE06 and twice with dielectric-dependent PBE0, 6 runs (112 atoms): 226 to 379 s each on 16 vCPUs (AMD EPYC, Intel Xeon).", "melt and quench of the insulator on the channel with PET-MAD, 10 runs (278 atoms): 694 to 3,382 s each on 16 vCPUs (AMD EPYC, Intel Xeon).", "r²SCAN relaxation of the stack in the DFT code, 10 runs (374 atoms): 132 to 309 s each on 16 vCPUs (AMD EPYC, Intel Xeon)."]}